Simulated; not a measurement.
{"formula": "C12H15NO2", "space_group": "P2_1", "property": "electric field gradients and quadrupole couplings", "method": {"name": "r²SCAN+rVV10", "program": "dft", "known_error": "In our tests on 74 crystals, 83 quadrupole couplings of various elements lay typically 10% from the measured ones, and within 25% four times in five, though small ones can be far off."}, "notes": ["The gradients are for atoms at rest. Vzz is the tensor's principal value of largest size. A coupling is the size of eQVzz/h, for the isotope's tabulated quadrupole moment Q (Stone, IAEA, INDC(NDS)-0833, 2021). A site's number counts its element's sites in the structure's order.", "Our tests had no ²H, and no ¹⁴N in a molecule. Where water or a CH₃, NH₃ or NH₄ group turns, a measured coupling is an average, and can be far smaller.", "The remaining notes are on the crystal's structure and ground state.", "In a crystal of molecules, the gap in r²SCAN+rVV10 was typically 35 to 45% narrower than by G₀W₀ in our tests."], "caution": "Some of these results are doubtful; see the notes after them.", "structure": {"cell": {"a": 6.055, "b": 7.269, "c": 11.166, "beta": 97.67}, "sites": [["C", "2a", 0.0077, 0, 0.4981], ["C", "2a", 0.0673, 0.0985, 0.3007], ["C", "2a", 0.0748, 0.5282, 0.6227], ["C", "2a", 0.0618, 0.6195, 0.1692], ["C", "2a", 0.1005, 0.5111, 0.0571], ["C", "2a", 0.2016, 0.6631, 0.8715], ["C", "2a", 0.2279, 0.0418, 0.5418], ["C", "2a", 0.2864, 0.1446, 0.3428], ["C", "2a", 0.2831, 0.6672, 0.2447], ["C", "2a", 0.3662, 0.1156, 0.4641], ["C", "2a", 0.4364, 0.7679, 0.1685], ["C", "2a", 0.4663, 0.6578, 0.0557], ["H", "2a", 0.0305, 0.2455, 0.8581], ["H", "2a", 0.0422, 0.0367, 0.7786], ["H", "2a", 0.0548, 0.9828, 1.0006], ["H", "2a", 0.1006, 0.4409, 0.4422], ["H", "2a", 0.1791, 0.3793, 0.0851], ["H", "2a", 0.2456, 0.4941, 0.6565], ["H", "2a", 0.2551, 0.7502, 0.3228], ["H", "2a", 0.2908, 0.0136, 0.6354], ["H", "2a", 0.3944, 0.1969, 0.2807], ["H", "2a", 0.3635, 0.539, 0.2791], ["H", "2a", 0.3682, 0.904, 0.1428], ["H", "2a", 0.3995, 0.2892, 0.7793], ["H", "2a", 0.4466, 0.029, 0.9174], ["H", "2a", 0.4384, 0.233, 1.0044], ["H", "2a", 0.5378, 0.1502, 0.4968], ["O", "2a", 0.0081, 0.1065, 0.1762], ["O", "2a", 0.3217, 0.7533, 0.8143], ["N", "2a", 0.2505, 0.6107, 0.9876]], "relaxed_in": "r²SCAN+rVV10", "starting_structure": "a measured one from the Crystallography Open Database"}, "values": {"sites": {"C1": {"Vzz_1e21_V_per_m2": 3.13, "asymmetry": 0.1}, "C2": {"Vzz_1e21_V_per_m2": -3.91, "asymmetry": 0.67}, "C3": {"Vzz_1e21_V_per_m2": 2.38, "asymmetry": 0.26}, "C4": {"Vzz_1e21_V_per_m2": 0.59, "asymmetry": 0.92}, "C5": {"Vzz_1e21_V_per_m2": 3.28, "asymmetry": 0.24}, "C6": {"Vzz_1e21_V_per_m2": -2.38, "asymmetry": 0.41}, "C7": {"Vzz_1e21_V_per_m2": 2.79, "asymmetry": 0.1}, "C8": {"Vzz_1e21_V_per_m2": 2.56, "asymmetry": 0.24}, "C9": {"Vzz_1e21_V_per_m2": -0.63, "asymmetry": 0.49}, "C10": {"Vzz_1e21_V_per_m2": 3.06, "asymmetry": 0.1}, "C11": {"Vzz_1e21_V_per_m2": 0.48, "asymmetry": 0.89}, "C12": {"Vzz_1e21_V_per_m2": 3.29, "asymmetry": 0.26}, "H1": {"Vzz_1e21_V_per_m2": 2.74, "asymmetry": 0.02, "isotope": "2H", "quadrupole_coupling_size_MHz": 0.189, "highest_NQR_line_MHz": 0.143}, "H2": {"Vzz_1e21_V_per_m2": 2.72, "asymmetry": 0.01, "isotope": "2H", "quadrupole_coupling_size_MHz": 0.188, "highest_NQR_line_MHz": 0.142}, "H3": {"Vzz_1e21_V_per_m2": 2.78, "asymmetry": 0.06, "isotope": "2H", "quadrupole_coupling_size_MHz": 0.192, "highest_NQR_line_MHz": 0.147}, "H4": {"Vzz_1e21_V_per_m2": 2.86, "asymmetry": 0.06, "isotope": "2H", "quadrupole_coupling_size_MHz": 0.198, "highest_NQR_line_MHz": 0.151}, "H5": {"Vzz_1e21_V_per_m2": 2.62, "asymmetry": 0.06, "isotope": "2H", "quadrupole_coupling_size_MHz": 0.181, "highest_NQR_line_MHz": 0.139}, "H6": {"Vzz_1e21_V_per_m2": 2.92, "asymmetry": 0.07, "isotope": "2H", "quadrupole_coupling_size_MHz": 0.202, "highest_NQR_line_MHz": 0.155}, "H7": {"Vzz_1e21_V_per_m2": 2.74, "asymmetry": 0.01, "isotope": "2H", "quadrupole_coupling_size_MHz": 0.19, "highest_NQR_line_MHz": 0.143}, "H8": {"Vzz_1e21_V_per_m2": 2.88, "asymmetry": 0.07, "isotope": "2H", "quadrupole_coupling_size_MHz": 0.199, "highest_NQR_line_MHz": 0.153}, "H9": {"Vzz_1e21_V_per_m2": 2.74, "asymmetry": 0.06, "isotope": "2H", "quadrupole_coupling_size_MHz": 0.189, "highest_NQR_line_MHz": 0.145}, "H10": {"Vzz_1e21_V_per_m2": 2.69, "asymmetry": 0.02, "isotope": "2H", "quadrupole_coupling_size_MHz": 0.186, "highest_NQR_line_MHz": 0.141}, "H11": {"Vzz_1e21_V_per_m2": 2.72, "asymmetry": 0.02, "isotope": "2H", "quadrupole_coupling_size_MHz": 0.188, "highest_NQR_line_MHz": 0.142}, "H12": {"Vzz_1e21_V_per_m2": 2.76, "asymmetry": 0.02, "isotope": "2H", "quadrupole_coupling_size_MHz": 0.191, "highest_NQR_line_MHz": 0.144}, "H13": {"Vzz_1e21_V_per_m2": 2.55, "asymmetry": 0.06, "isotope": "2H", "quadrupole_coupling_size_MHz": 0.176, "highest_NQR_line_MHz": 0.135}, "H14": {"Vzz_1e21_V_per_m2": 2.77, "asymmetry": 0.05, "isotope": "2H", "quadrupole_coupling_size_MHz": 0.191, "highest_NQR_line_MHz": 0.146}, "H15": {"Vzz_1e21_V_per_m2": 2.87, "asymmetry": 0.06, "isotope": "2H", "quadrupole_coupling_size_MHz": 0.199, "highest_NQR_line_MHz": 0.152}, "O1": {"Vzz_1e21_V_per_m2": 17.2, "asymmetry": 0.51, "isotope": "17O", "quadrupole_coupling_size_MHz": 10.6, "highest_NQR_line_MHz": 3.04}, "O2": {"Vzz_1e21_V_per_m2": -12.6, "asymmetry": 0.6, "isotope": "17O", "quadrupole_coupling_size_MHz": 7.77, "highest_NQR_line_MHz": 2.2}, "N": {"Vzz_1e21_V_per_m2": -9.35, "asymmetry": 0.13, "Vzz_axis": "at 90° to its shortest bond (to C)", "isotope": "14N", "quadrupole_coupling_size_MHz": 4.62, "highest_NQR_line_MHz": 3.61}}}, "ground_state": {"method": "r²SCAN+rVV10", "program": "dft", "energy_above_hull_meV_per_atom": 141, "magnetic_order": "none"}, "notes_on_the_results": {"notes": ["Among the atoms of N, Vzz lies along 2 different directions.", "By Löwdin's projections, N's p orbital along the axis of Vzz holds 1.61 electrons, and the two across it 1.18 each on average. These counts move charge from anions to cations, so they compare only between sites with like neighbours, and to about 0.03 electron. In our tests such counts followed large changes of a gradient, but not always those of about 10%.", "Where the asymmetry is near 1, Vzz's sign and axis say little.", "The remaining notes are on the crystal's structure and ground state.", "Its volume ends 9% smaller than in the measured structure from which it began. The calculation leaves out thermal and zero-point expansion."]}, "run_times": {"this_property": ["r²SCAN+rVV10 single point with electric field gradients (60 atoms, 90 k-points): 21 s on 16 vCPUs (AMD EPYC).", "r²SCAN+rVV10 single point (60 atoms, 90 k-points): 32 s on 16 vCPUs (AMD EPYC).", "Together these used 14 vCPU-minutes."]}}